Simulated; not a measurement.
{"formula": "Au2Al2Bi", "space_group": "I4/mmm", "property": "relaxed structure and formation energy", "method": {"name": "r²SCAN", "program": "our DFT code", "known_error": "On compounds other than oxides and halides in our tests, it missed measured formation enthalpies by 0.06 eV per atom and volumes by 1.6% on average. Its competing phases and elements may have used any of our builds. Put on one zero, their energies agreed within 0.13 meV per atom in nine of ten, but about one magnetic run in fifty ended in another state."}, "notes": ["A learned potential took the relaxation's first steps, and DFT finished it. No distortion of lower symmetry was looked for, except any that an order of spins or orbitals brings, so the crystal may be unstable against one.", "The values with spin–orbit coupling rest on a further run, with no atom moved. All the others leave it out. In our tests on six compounds, our DFT code and VASP differed by 0.01 eV per atom on average in the coupling's effect on the formation energy.", "The hull is built from a list of measured and predicted phases of these elements, in the same method. Most of those were relaxed by a learned potential and then loosely by DFT, which in a few left the potential's cell as it was.", "In our tests the cohesive energies of 22 transition metals missed by 0.4 eV per atom on average, and a compound carries its elements' errors in proportion.", "Without spin–orbit coupling, which lowers free atoms of Tl, Pb, Bi and Po, the cohesive energy is too high.", "The states at the Fermi level are averaged over about 0.1 eV.", "The formation energy is relative to fcc Au, fcc Al and rhombohedral Bi.", "Our list of phases has no other structure of this formula, so none was compared."], "structure": {"cell": {"a": 4.101, "c": 11.934}, "sites": [["Au", "4e", 0, 0, 0.3801], ["Al", "4d", 0, 0.5, 0.25], ["Bi", "2a", 0, 0, 0]], "relaxed_in": "r²SCAN", "before_relaxation": {"source": "a calculated one from the Alexandria database", "space_group": "I4/mmm", "cell": {"a": 4.132, "c": 12.037}, "sites": [["Au", "4e", 0, 0, 0.3806], ["Al", "4d", 0, 0.5, 0.25], ["Bi", "2a", 0, 0, 0]]}}, "values": {"formation_energy_eV_per_atom": -0.222, "energy_above_hull_meV_per_atom": 105, "cohesive_energy_eV_per_atom": 3.48, "band_gap_eV": 0.0, "states_at_fermi_level_per_eV_per_atom": 0.32, "unenhanced_sommerfeld_coefficient_mJ_per_K2_per_mol_of_atoms": 0.75, "density_g_per_cm3": 10.87, "volume_Å3_per_atom": 20.08, "magnetic_order": "none", "formation_energy_with_spin_orbit_eV_per_atom": -0.233, "band_gap_with_spin_orbit_eV": 0.0, "states_at_fermi_level_with_spin_orbit_per_eV_per_atom": 0.31, "dimensions_of_bonding": 3, "is_polar": false, "nearest_neighbours_Å": {"Au–Al": 2.57, "Au–Bi": 3.23}, "neighbours": {"Au": "4 Al at 2.57 Å, 1 Au at 2.86 Å and 4 Bi at 3.23 Å", "Al": "4 Au at 2.57 Å and 4 Al at 2.90 Å", "Bi": "8 Au at 3.23 Å"}, "shortest_distances_of_other_pairs_Å": {"Al–Bi": 3.62}, "lowest_mixture_of_other_formulas": [{"formula": "Au7Al4", "space_group": "P2_1/m", "share_of_atoms": 0.44, "formation_energy_eV_per_atom": -0.349, "structure_is_from": "our own calculations"}, {"formula": "AuAl2", "space_group": "Fm-3m", "share_of_atoms": 0.36, "formation_energy_eV_per_atom": -0.483, "structure_is_from": "the Materials Project"}, {"formula": "Bi", "share_of_atoms": 0.2}], "energy_above_that_mixture_meV_per_atom": 105}, "notes_on_the_results": {"notes": ["No lower state came from starting with parallel or opposed spins."]}, "run_times": {"relaxation_and_ground_state": ["The learned potential PET-MAD, first guess at the structure, which DFT may not use (5 atoms): 12 s on 4 vCPUs (Intel Xeon).", "Our DFT code, r²SCAN single point, 8 runs: from 5 s (5 atoms, 288 k-points, light settings) to 17 s (10 atoms, 144 k-points, spin-polarised, light settings) on 4 vCPUs (AMD EPYC), summing to 77 s.", "Our DFT code, r²SCAN single point (10 atoms, 144 k-points, spin-polarised, light settings): 6 s on 16 vCPUs (AMD EPYC).", "Our DFT code, r²SCAN relaxation (5 atoms, 400 k-points, 5 steps): 12 s on 4 vCPUs (AMD EPYC).", "Our DFT code, r²SCAN single point with band energies (5 atoms, 512 k-points, bands at 187 k-points): 13 s on 4 vCPUs (AMD EPYC).", "Our DFT code, r²SCAN single point with density of states (5 atoms, 243 k-points, 1,944-point k-mesh for the density of states): 9 s on 4 vCPUs (AMD EPYC).", "Our DFT code, r²SCAN+SOC single point with density of states (5 atoms, 243 k-points, 1,944-point k-mesh for the density of states): 12 s on 16 vCPUs (AMD EPYC).", "Together these used 13 vCPU-minutes."]}}